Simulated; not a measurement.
{"formula": "SmBiO4", "space_group": "C2/c", "property": "band gap", "method": {"name": "HSE06, without phonons or spin–orbit coupling, but for the values that name the coupling", "program": "our DFT code", "known_error": "In our tests on six semiconductors with 4f electrons in the core, HSE06's gap was narrower than the measured one, mostly an edge of absorption, by 0.35 eV on average and by up to 0.6."}, "notes": ["Real 4f levels can lie within the gap, and absorb light below it.", "Coordinates of k are in the reciprocal axes of the conventional cell.", "The remaining notes are on the crystal's structure and ground state.", "Sm is calculated as trivalent, with its 4f electrons held in the core, so their moment and levels are left out. Its PAW file is pslibrary's, regenerated with an added f projector that was set by agreement with VASP.", "Sm's empty 4f level may really lie below the conduction band, and narrow the gap.", "The ground state's values with spin–orbit coupling are our DFT code's without it, plus the changes that VASP finds in r²SCAN, since our DFT code can't add it with our PAW files that hold 4f electrons in the core."], "structure": {"cell": {"a": 7.307, "b": 11.289, "c": 5.287, "beta": 130.53}, "sites": [["Sm", "4e", 0, 0.1354, 0.25], ["Bi", "4e", 0, 0.6013, 0.25], ["O", "8f", 0.1689, 0.2839, 0.6667], ["O", "8f", 0.2417, 0.472, 0.2266]], "relaxed_in": "r²SCAN", "starting_structure": "a calculated one from the Materials Project"}, "values": {"band_gap_eV": 2.26, "gap_type": "indirect", "valence_top_at": "zone-boundary point k = (0, 1, 0)", "conduction_bottom_at": "Γ", "least_direct_gap_eV": 2.34, "least_direct_gap_at": "Γ", "band_gap_with_spin_orbit_eV": 2.28, "least_direct_gap_with_spin_orbit_eV": 2.36}, "ground_state": {"method": "r²SCAN", "program": "our DFT code", "energy_above_hull_meV_per_atom": 7, "band_gap_eV": 1.25, "band_gap_with_spin_orbit_eV": 1.27, "magnetic_order_without_4f_moments": "none"}, "notes_on_the_results": {"notes": ["The gap with spin–orbit coupling is HSE06's, plus the 0.02 eV that the coupling adds to the gap in VASP's r²SCAN on this structure. That is only an estimate. The least direct gap with it is estimated in the same way. The coupling can't be added in our DFT code, since our PAW files with 4f electrons in the core are only scalar-relativistic.", "The remaining notes are on the crystal's structure and ground state.", "The crystal lies 7 meV per atom above another structure of this formula, one built by analogy with a form of PrBiO₄, in space group P2_1/c."]}, "run_times": {"this_property": ["Our DFT code, HSE06 single point with band energies (12 atoms, 90 k-points, bands at 5 k-points): 1.8 min on 16 vCPUs (Intel Xeon)."]}}